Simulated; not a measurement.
{"formula": "BaMo2O2(P2O7)2", "space_group": "P2_1/c", "property": "phonon spectrum", "method": {"name": "harmonic phonons by finite displacements in r²SCAN+U", "program": "The DFT code for the forces and phonopy 4.13 for the interpolation, with our own scripts for the force constants and sums", "known_error": "In our tests of r²SCAN on magnetic insulators, mostly with a U, the highest optical frequency at Γ, without any longitudinal shift, was typically 1% from the measured one and at worst 35% (17 crystals), and the entropy, which lacks the spins' part, up to 22% too low (4)."}, "notes": ["The force constants are from frozen waves at 8 distinct wavevectors, on a superlattice that is at least 12 Å across.", "The LO–TO splitting is from Born charges and ε∞ found by perturbation theory with PBEsol+U, on the crystal as relaxed in PBEsol+U, with a U of 4.38 eV on Mo, so the longitudinal modes and the highest frequency are less sure than the rest.", "The optical frequencies at Γ are without the shift of the longitudinal modes.", "The sums over the modes are given whether or not the crystal survives to each temperature, and leave out anharmonicity, thermal expansion and the spins' part.", "An instability between the calculated wavevectors could be missed, as could a weak one to a uniform strain.", "The Debye temperature is that of a Debye spectrum with the same mean frequency, and can lie far from the usual one, which rests on the sound waves.", "The dispersion's lines are in the reciprocal axes of the conventional cell, and run from Γ up to the wave that doubles the primitive cell. A point with * is interpolated, which is least sure for the lowest branches, and can make a real mode imaginary. At ζ = 0 the longitudinal modes have their shift for that direction. Only the lowest and the highest modes are listed, and … stands for the rest.", "Wavevectors q are in the reciprocal axes of the conventional cell.", "The remaining notes are on the crystal's structure and ground state.", "A real form can lie above another if it is made at high pressure or temperature. DFT can also misrank two forms, as r²SCAN puts rutile above anatase, and hcp Co above bcc.", "The gap in r²SCAN+U may be too narrow, but a U on Mo or W can also open a gap in a crystal that is really a metal.", "r²SCAN+U can choose the wrong magnetic order, or give one to a crystal that really has none.", "A U can give moments to a compound with one d electron that really has none, as it does the metal SrVO₃, and VO₂, whose ions really pair."], "caution": "The crystal's structure or ground state is in some doubt; see the notes after the results.", "structure": {"cell": {"a": 6.482, "b": 12.419, "c": 9.184, "beta": 123.85}, "sites": [["Ba", "2a", 0, 0, 0], ["Mo", "4e", 0.4601, 0.1895, 0.6601], ["P", "4e", 0.1238, 0.6931, 0.9338], ["P", "4e", 0.3447, 0.5556, 0.2499], ["O", "4e", 0.1547, 0.211, 0.6627], ["O", "4e", 0.1802, 0.5297, 0.3086], ["O", "4e", 0.1824, 0.5863, 0.0459], ["O", "4e", 0.1884, 0.6719, 0.8001], ["O", "4e", 0.2753, 0.7165, 0.5594], ["O", "4e", 0.326, 0.1542, 0.4516], ["O", "4e", 0.4664, 0.1474, 0.1517], ["O", "4e", 0.4938, 0.5387, 0.7419]], "relaxed_in": "r²SCAN+U (U = 2.7 eV on Mo)", "starting_structure": "a measured one from the Crystallography Open Database"}, "values": {"has_imaginary_modes": false, "highest_frequency_cm-1": 1294, "optical_frequencies_at_gamma_cm-1": [35, 46, 52, 60, 68, 72, 78, 79, 85, 90, 91, 97, 100, 105, 115, 117, 125, 125, 131, 131, 143, 147, 153, 154, 158, 161, 163, 167, 173, 177, 179, 181, 189, 190, 203, 205, 206, 213, 219, 221, 235, 238, 240, 242, 250, 258, 263, 263, 266, 270, 290, 320, 323, 326, 335, 337, 340, 343, 348, 354, 358, 358, 365, 367, 368, 370, 374, 388, 389, 395, 402, 418, 419, 424, 428, 485, 493, 495, 500, 505, 507, 514, 520, 526, 527, 528, 528, 546, 552, 555, 570, 586, 594, 602, 611, 613, 616, 620, 625, 734, 739, 760, 763, 942, 945, 946, 957, 966, 971, 1004, 1006, 1007, 1007, 1017, 1039, 1039, 1042, 1044, 1048, 1052, 1054, 1063, 1066, 1066, 1080, 1093, 1095, 1098, 1120, 1167, 1187, 1243, 1248, 1250, 1254], "highest_longitudinal_frequency_at_gamma_cm-1": 1293, "frequencies_at_zone_boundary_cm-1": {"q = (1/2, 1/2, 0)": [31, 31, 46, 46, 60, 60, 72, 72, 91, 91, 101, 101, 104, 104, 117, 117, 121, 121, 126, 126, 138, 138, 146, 146, 148, 148, 160, 160, 165, 165, 180, 180, 183, 183, 192, 192, 200, 200, 205, 205, 227, 227, 232, 232, 235, 235, 253, 253, 263, 263, 274, 274, 293, 293, 322, 322, 326, 326, 337, 337, 354, 354, 363, 363, 369, 369, 371, 371, 379, 379, 385, 385, 405, 405, 419, 419, 434, 434, 491, 491, 499, 499, 509, 509, 513, 513, 521, 521, 527, 527, 546, 546, 558, 558, 594, 594, 602, 602, 622, 622, 632, 632, 743, 743, 757, 757, 936, 936, 946, 946, 988, 988, 989, 989, 1012, 1012, 1019, 1019, 1042, 1042, 1054, 1054, 1056, 1056, 1066, 1066, 1080, 1080, 1093, 1093, 1163, 1163, 1188, 1188, 1255, 1255, 1267, 1267], "q = (1/2, 0, 0)": [32, 32, 41, 42, 52, 57, 63, 74, 79, 86, 92, 94, 96, 110, 118, 121, 122, 126, 127, 132, 135, 136, 142, 144, 148, 154, 158, 162, 167, 173, 178, 179, 183, 184, 190, 191, 200, 201, 205, 206, 220, 226, 234, 236, 246, 247, 248, 249, 256, 265, 274, 276, 281, 306, 321, 323, 327, 333, 336, 340, 353, 358, 358, 360, 363, 368, 371, 371, 379, 380, 382, 392, 400, 404, 421, 423, 430, 433, 484, 495, 497, 499, 503, 510, 512, 515, 520, 520, 523, 534, 536, 553, 556, 562, 586, 592, 604, 606, 622, 622, 629, 637, 742, 743, 755, 759, 933, 944, 945, 949, 966, 968, 1002, 1004, 1013, 1015, 1016, 1023, 1042, 1044, 1048, 1052, 1057, 1058, 1064, 1068, 1079, 1081, 1093, 1093, 1154, 1175, 1179, 1199, 1246, 1258, 1264, 1275], "q = (0, 1/2, 0)": [32, 32, 38, 38, 48, 48, 71, 71, 74, 74, 90, 90, 93, 93, 101, 101, 103, 103, 117, 117, 127, 127, 146, 146, 149, 149, 155, 155, 166, 166, 167, 167, 179, 179, 187, 187, 190, 190, 204, 204, 214, 214, 228, 228, 242, 242, 253, 253, 257, 257, 262, 262, 284, 284, 321, 321, 327, 327, 335, 335, 349, 349, 354, 354, 364, 364, 372, 372, 376, 376, 388, 388, 403, 403, 420, 420, 436, 436, 492, 492, 498, 498, 510, 510, 523, 523, 525, 525, 527, 527, 548, 548, 562, 562, 596, 596, 612, 612, 613, 613, 619, 619, 738, 738, 762, 762, 943, 943, 950, 950, 995, 995, 1006, 1006, 1009, 1009, 1040, 1040, 1043, 1043, 1048, 1048, 1058, 1058, 1066, 1066, 1087, 1087, 1095, 1095, 1114, 1114, 1181, 1181, 1246, 1246, 1254, 1254], "q = (1/2, 0, 1/2)": [34, 34, 54, 54, 63, 63, 70, 70, 84, 84, 96, 96, 105, 105, 111, 111, 125, 125, 131, 131, 137, 137, 141, 141, 144, 144, 169, 169, 170, 170, 179, 179, 183, 183, 187, 187, 199, 199, 205, 205, 220, 220, 230, 230, 249, 249, 254, 254, 257, 257, 277, 277, 296, 296, 320, 320, 331, 331, 343, 343, 351, 351, 360, 360, 367, 367, 368, 368, 383, 383, 394, 394, 404, 404, 415, 415, 431, 431, 490, 490, 497, 497, 507, 507, 518, 518, 521, 521, 528, 528, 546, 546, 560, 560, 588, 588, 607, 607, 620, 620, 628, 628, 739, 739, 760, 760, 939, 939, 946, 946, 966, 966, 1002, 1002, 1010, 1010, 1014, 1014, 1045, 1045, 1050, 1050, 1054, 1054, 1070, 1070, 1087, 1087, 1091, 1091, 1163, 1163, 1185, 1185, 1241, 1241, 1290, 1290], "q = (1/2, 1/2, 1/2)": [35, 35, 57, 57, 65, 65, 71, 71, 95, 95, 96, 96, 107, 107, 109, 109, 126, 126, 131, 131, 132, 132, 145, 145, 152, 152, 163, 163, 173, 173, 179, 179, 179, 179, 191, 191, 196, 196, 208, 208, 216, 216, 231, 231, 237, 237, 258, 258, 259, 259, 279, 279, 295, 295, 323, 323, 327, 327, 346, 346, 347, 347, 360, 360, 367, 367, 372, 372, 377, 377, 397, 397, 402, 402, 421, 421, 429, 429, 494, 494, 497, 497, 508, 508, 517, 517, 522, 522, 527, 527, 549, 549, 557, 557, 593, 593, 603, 603, 620, 620, 627, 627, 739, 739, 760, 760, 939, 939, 941, 941, 989, 989, 989, 989, 1009, 1009, 1012, 1012, 1046, 1046, 1049, 1049, 1055, 1055, 1070, 1070, 1088, 1088, 1089, 1089, 1171, 1171, 1175, 1175, 1243, 1243, 1288, 1288], "q = (0, 0, 1/2)": [36, 36, 47, 47, 64, 64, 66, 66, 75, 75, 84, 84, 85, 85, 89, 89, 100, 100, 117, 117, 128, 128, 138, 138, 146, 146, 155, 155, 163, 163, 173, 173, 180, 180, 190, 190, 195, 195, 208, 208, 215, 215, 232, 232, 242, 242, 253, 253, 257, 257, 261, 261, 279, 279, 318, 318, 328, 328, 336, 336, 346, 346, 358, 358, 364, 364, 366, 366, 374, 374, 389, 389, 398, 398, 416, 416, 427, 427, 490, 490, 499, 499, 506, 506, 524, 524, 527, 527, 529, 529, 550, 550, 557, 557, 589, 589, 608, 608, 621, 621, 626, 626, 744, 744, 758, 758, 942, 942, 959, 959, 968, 968, 1008, 1008, 1022, 1022, 1026, 1026, 1044, 1044, 1046, 1046, 1054, 1054, 1059, 1059, 1072, 1072, 1082, 1082, 1161, 1161, 1169, 1169, 1247, 1247, 1253, 1253], "q = (0, 1/2, 1/2)": [36, 36, 55, 55, 58, 58, 68, 68, 73, 73, 84, 84, 86, 86, 96, 96, 114, 114, 124, 124, 124, 124, 142, 142, 143, 143, 158, 158, 158, 158, 168, 168, 174, 174, 188, 188, 196, 196, 211, 211, 213, 213, 227, 227, 243, 243, 255, 255, 256, 256, 264, 264, 278, 278, 320, 320, 321, 321, 340, 340, 342, 342, 361, 361, 361, 361, 368, 368, 375, 375, 392, 392, 398, 398, 418, 418, 428, 428, 492, 492, 499, 499, 508, 508, 522, 522, 528, 528, 530, 530, 548, 548, 557, 557, 596, 596, 605, 605, 622, 622, 622, 622, 745, 745, 758, 758, 942, 942, 950, 950, 995, 995, 997, 997, 1022, 1022, 1025, 1025, 1044, 1044, 1046, 1046, 1055, 1055, 1059, 1059, 1073, 1073, 1080, 1080, 1157, 1157, 1174, 1174, 1247, 1247, 1253, 1253]}, "dispersion_cm-1": {"(ζ, 0, 0)": {"ζ = 0": [0, 0, 0, 35, 46, 52, 60, 68, 72, 78, 79, 85, 90, 91, 97, 101, 112, "…", 1187, 1248, 1250, 1254, 1266], "ζ = 1/4*": [29, 36, 44, 48, 52, 60, 68, 76, 83, 89, 91, 93, 101, 102, 107, "…", 1180, 1245, 1251, 1267, 1268], "ζ = 1/2": [32, 32, 41, 42, 53, 57, 63, 75, 79, 86, 92, 94, 96, 110, 118, "…", 1199, 1246, 1258, 1264, 1275]}, "(0, ζ, 0)": {"ζ = 0": [0, 0, 0, 46, 46, 56, 60, 69, 72, 78, 79, 85, 90, 92, 98, 100, 105, "…", 1187, 1243, 1248, 1250, 1258], "ζ = 1/4*": [17, 22, 36, 46, 46, 54, 59, 72, 73, 76, 76, 88, 91, 95, 100, 103, "…", 1185, 1244, 1247, 1251, 1257], "ζ = 1/2": [32, 32, 38, 38, 48, 48, 71, 71, 74, 74, 90, 90, 93, 93, 101, 101, 103, 103, 117, 117, 127, 127, 146, 146, 149, 149, 155, 155, 166, 166, "…", 1095, 1095, 1114, 1114, 1181, 1181, 1246, 1246, 1254, 1254]}, "(0, 0, ζ)": {"ζ = 0": [0, 0, 0, 35, 46, 52, 60, 68, 72, 79, 79, 85, 90, 91, 97, 104, 109, "…", 1187, 1248, 1250, 1251, 1254], "ζ = 1/4*": [29, 33, 41, 43, 47, 59, 62, 64, 67, 71, 81, 82, 90, 91, 95, "…", 1183, 1248, 1249, 1251, 1254], "ζ = 1/2": [36, 36, 47, 47, 64, 64, 66, 66, 75, 75, 84, 84, 85, 85, 89, 89, 100, 100, 117, 117, 128, 128, 138, 138, 146, 146, 155, 155, 163, 163, "…", 1082, 1082, 1161, 1161, 1169, 1169, 1247, 1247, 1253, 1253]}}, "density_of_states": {"bin_width_cm-1": 100, "percent_of_modes": [10, 18, 12, 13, 7, 10, 4, 3, 0, 5, 13, 3, 3]}, "mean_frequency_cm-1": 493, "mean_frequency_by_element_cm-1": {"Ba": 80, "Mo": 261, "P": 643, "O": 510}, "debye_temperature_of_the_mean_frequency_K": 945, "widest_gap_cm-1": 170, "branch_groups": [{"branches": 54, "range_cm-1": [0, 306], "kinetic_energy_percent": {"O": 61, "Mo": 17, "Ba": 11, "P": 10}}, {"branches": 24, "range_cm-1": [318, 440], "kinetic_energy_percent": {"O": 87}}, {"branches": 16, "range_cm-1": [484, 571], "kinetic_energy_percent": {"O": 70, "P": 27}}, {"branches": 8, "range_cm-1": [584, 637], "kinetic_energy_percent": {"O": 73, "P": 24}}, {"branches": 2, "range_cm-1": [734, 745], "kinetic_energy_percent": {"P": 58, "O": 41}}, {"branches": 2, "range_cm-1": [755, 763], "kinetic_energy_percent": {"P": 54, "O": 46}}, {"branches": 28, "range_cm-1": [933, 1199], "kinetic_energy_percent": {"O": 75, "P": 23}}, {"branches": 4, "range_cm-1": [1240, 1294], "kinetic_energy_percent": {"O": 59, "P": 41}}], "zero_point_energy_meV_per_atom": 91.6, "vibrational_free_energy_meV_per_atom": {"50 K": 91, "100 K": 90, "200 K": 81, "298 K": 65, "600 K": -13, "1000 K": -167}, "vibrational_entropy_J_per_K_mol_atoms": {"50 K": 1.7, "100 K": 5.2, "200 K": 12.0, "298 K": 17.8, "600 K": 31.1, "1000 K": 42.6}, "isochoric_heat_capacity_J_per_K_mol_atoms": {"50 K": 3.1, "100 K": 7.1, "200 K": 12.7, "298 K": 16.2, "600 K": 21.4, "1000 K": 23.5}, "isochoric_specific_heat_at_298_K_J_per_g_K": 0.526, "mean_on_site_force_constant_N_per_m": {"Ba": 77, "Mo": 649, "P": 1008, "O": 362}, "rms_displacement_along_one_axis_at_298_K_Å": {"Ba": 0.141, "Mo": 0.073, "P": 0.077, "O": 0.111}, "rms_displacement_along_one_axis_at_0_K_Å": {"Ba": 0.046, "Mo": 0.034, "P": 0.041, "O": 0.062}, "rms_displacement_by_axis_at_298_K_Å": {"Ba": {"a": 0.088, "b": 0.196, "c": 0.109}, "Mo": {"a": 0.067, "b": 0.067, "c": 0.082}, "P": {"a": 0.073, "b": 0.075, "c": 0.079}, "O": {"a": 0.114, "b": 0.112, "c": 0.112}}}, "ground_state": {"method": "r²SCAN+U", "program": "dft", "energy_above_hull_meV_per_atom": 6, "magnetic_order": "antiferromagnetic", "kind_of_order_is_decided_in_this_method": false}, "notes_on_the_results": {"notes": ["The zone's boundary is listed only where a wave doubles the cell. The softest mode there has 87% of its kinetic energy on Ba. Ba moves furthest.", "The forces are those of its calculated antiferromagnetic order at 0 K.", "The remaining notes are on the crystal's structure and ground state.", "The crystal lies 6 meV per atom above another structure of this formula, one from the Materials Project in space group P2_1/c too but with its atoms arranged differently.", "The magnetic order is undecided, since the lowest states are too close to rank with confidence.", "The gap depends on the order: in r²SCAN+U and on the same k-points, another state, with a net moment of 1.0 μB per formula unit, has a gap that is 0.06 eV narrower."]}, "run_times": {"this_property": ["r²SCAN+U single point, 321 runs (spin-polarised): from 33 s (46 atoms, 32 k-points) to 5.2 min (92 atoms, 16 k-points) on 16 vCPUs, summing to 9.9 h.", "PBEsol+U single point, 3 runs (46 atoms, spin-polarised): from 29 s (18 k-points) to 83 s (60 k-points) on 16 vCPUs (Intel Xeon), summing to 2.5 min.", "PBEsol+U search for the lowest filling of the orbitals (46 atoms, 6 k-points, spin-polarised, light settings): 2.3 min on 4 vCPUs (Intel Xeon).", "PBEsol+U relaxation (46 atoms, 18 k-points, spin-polarised, 8 steps): 95 s on 16 vCPUs (Intel Xeon).", "PBEsol+U single point with band energies, 3 runs (46 atoms, 60 k-points, spin-polarised): from 92 s (bands at 58 k-points) to 2.8 min (bands at 25 k-points) on 16 vCPUs, summing to 6.5 min.", "PBEsol+U DFPT permittivity and Born charges with their ground state (46 atoms, 36 k-points, further k-points of its own for the field's response, spin-polarised): 2.7 min on 16 vCPUs (Intel Xeon).", "phonopy, phonon spectrum and thermal properties from given force constants (46 atoms): 18 s on 4 vCPUs (AMD EPYC).", "phonopy, phonon density of states from given force constants (46 atoms): 7 s on 4 vCPUs (AMD EPYC).", "phonopy, phonon dispersion from given force constants (46 atoms): 2 s on 4 vCPUs (AMD EPYC).", "Together these used 162 vCPU-hours."]}}